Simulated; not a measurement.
{"formula": "Pa6BCl15", "space_group": "Im-3m", "property": "magnetic ground state among collinear orders", "method": {"name": "r²SCAN+rVV10", "program": "dft", "known_error": "On compounds of Ce, Yb and the actinides in our tests, it told rightly whether a magnet has a net moment or is an antiferromagnet in 29 of 41, and gave moments to 30 of 43 that have no magnetic order. Its competing phases and elements may have used any of our builds. Put on one zero, their energies agreed within 0.13 meV per atom in nine of ten, but about one magnetic run in fifty ended in another state."}, "notes": ["The moments are spins alone, and a site's is that within a sphere whose radius is about 0.4 of its atom's shortest bond.", "The values with spin–orbit coupling rest on a further run, with no atom moved and the spins started along c. All the others leave it out.", "Few compounds of Pa have been made, so a missing competing phase is likelier than usual.", "A partly filled 5f shell has several states in r²SCAN, and a calculation can end in one that is up to 0.1 eV per atom above the lowest, with another gap and another ranking of the magnetic orders.", "The moments on protactinium are the spins alone, without the orbital moment, which opposes the spin and is usually as large or larger. The real moments on protactinium, and their order, may be quite different, or they may vanish.", "The fillings of the 5f orbitals in these states weren't compared, so some of the difference between them may not be a coupling of the spins.", "r²SCAN puts the filled 5f levels of protactinium too high and the empty ones too low, so the real gap may be much wider than r²SCAN's, as it was by 1.5 to 2 eV in our tests of three dioxides.", "The ground state's band edges weren't searched for again with spin–orbit coupling, so its gap with that may be too wide. The ground state's two gaps alone don't show whether spin–orbit coupling has inverted the bands.", "With spin–orbit coupling a gap in r²SCAN+rVV10 is usually too narrow, unless the bands are inverted, so it needn't be nearer the real one than the gap without."], "caution": "Some of these results are doubtful; see the notes after them.", "values": {"magnetic_order": "antiferromagnetic", "kind_of_order_is_decided_in_this_method": true, "net_moment_μB_per_formula_unit": 0.0, "site_moments_μB": {"Pa": [0.85, -0.85]}, "with_spin_orbit": {"sizes_of_spin_moments_μB": {"Pa": 0.75}}, "without_it_on_the_same_k_points": {"sizes_of_spin_moments_μB": {"Pa": 0.85}}, "list_of_orders": [{"order": "the ground state's order (spins opposed in 2/3 of the Pa–Pa pairs at 3.62 Å, 1/3 at 5.12 Å, all at 5.56 Å and half at 6.63 Å)", "energy_meV_per_magnetic_atom": -67}, {"order": "spins opposed in 2/3 of the Pa–Pa pairs at 3.62 Å, 1/3 at 5.12 Å, 1/3 at 5.56 Å and 2/3 at 6.63 Å", "energy_meV_per_magnetic_atom": -66}, {"order": "spins opposed in half of the Pa–Pa pairs at 3.62 Å, 2/3 at 5.12 Å, 2/3 at 5.56 Å and half at 6.63 Å", "energy_meV_per_magnetic_atom": -43}, {"order": "spins opposed in 2/3 of the Pa–Pa pairs at 3.62 Å, none at 5.12 Å, 2/3 at 5.56 Å and half at 6.63 Å", "energy_meV_per_magnetic_atom": -41}, {"order": "parallel spins", "energy_meV_per_magnetic_atom": 0}]}, "structure": {"cell": {"a": 10.716}, "sites": [["Pa", "12e", 0.2404, 0, 0], ["B", "2a", 0, 0, 0], ["Cl", "6b", 0, 0.5, 0.5], ["Cl", "24h", 0, 0.2538, 0.2538]], "relaxed_in": "r²SCAN+rVV10", "starting_structure": "a calculated one from the Alexandria database"}, "ground_state": {"method": "r²SCAN+rVV10", "program": "dft", "energy_above_hull_meV_per_atom": 84}, "notes_on_the_results": {"notes": ["By their coarse meshes of k-points, the list's energies can be several meV off.", "Spins are opposed in 2/3 of the Pa–Pa pairs at 3.64 Å and in 1/3 at 5.15 Å. The pairs that Cl bridges at over 140° are Pa–Cl–Pa at 5.56 Å (180°), all opposed.", "This is the lowest state found from 21 collinear starts. The list's distances and energies, per Pa, are from rougher runs with fewer k-points, on the structure to which parallel spins first relaxed. With the two compared states relaxed and with the full k-points, this state lies 55 meV per Pa below parallel spins. The list leaves out further states, from −40 up. In the list, the state at 0 is a metal.", "Parallel spins gain 19.6 meV per Pa on leaving the crystal's symmetry, under which the electrons share a degenerate level's orbitals equally. That comes from filling some of those orbitals rather than others, together with the distortion, and mostly from the filling if the atoms hardly move. The comparison of the orders allows for it.", "Spin–orbit coupling, which the search of orders leaves out, splits an f shell's levels by itself, so the real crystal may gain nothing by distorting.", "In its magnetic order, a distortion strains the crystal by up to 0.3% and shifts atoms by up to 0.05 Å, which is averaged out in the structure that is given."]}}